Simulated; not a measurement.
{"formula": "MgO", "space_group": "Fm-3m", "property": "the electronic and static permittivities, Born charges and optical vibrations at Γ", "method": {"name": "the dielectric response, starting from the crystal as relaxed in r²SCAN+D3", "program": "our DFT code", "run_in": "r²SCAN+D3", "as_run": ["Our DFT code calculated the response to a field and the vibrations at Γ by perturbation theory in r²SCAN+D3, for the relaxed crystal."], "by_quantity": ["birefringence: r²SCAN+D3, of the electrons alone, at long wavelengths; in size", "refractive index: r²SCAN+D3, of the electrons alone, at long wavelengths"], "in_general": "Perturbation theory gives the electronic permittivity and, except in most magnets, the Born charges. Where it can't take the ground state's functional, another stands in. Harmonic vibrations give the ions' part. Against measurements, r²SCAN's electronic permittivity was typically 5% off (HSE06's 2%), at worst 31% high or 66% low, and the top frequency 3%. Across 120 crystals, r²SCAN's static permittivity was typically 4% off below 20, and 21% above. Our DFT code gives the electrons' response and force constants. A repeat uses VASP. Our own scripts take slopes where runs give only forces or Berry phases, impose symmetry and sum rules, find the modes, and apply Gonze and Lee's formulas."}, "notes": ["Our DFT code calculated the response to a field and the vibrations at Γ by perturbation theory in r²SCAN+D3, for the relaxed crystal."], "values": {"electronic_permittivity": 2.99, "static_permittivity": 9.4, "refractive_index": 1.728, "birefringence": 0, "lowest_optical_vibration_at_Γ_in_cm⁻¹": 413, "highest_vibration_at_Γ_without_the_longitudinal_shift_in_cm⁻¹": 413, "highest_vibration_at_Γ_with_the_longitudinal_shift_in_cm⁻¹": 730}, "structure": {"cell": {"a": 4.184}, "sites": [["Mg", "4a", 0, 0, 0], ["O", "4b", 0.5, 0.5, 0.5]], "relaxed_in": "r²SCAN+D3", "starting_structure": "a measured one from the Crystallography Open Database"}, "notes_on_the_results": {"notes": ["Electronic permittivity ε∞, with the ions held: 2.99. Well below the gap and above the vibrations, the mean gives a refractive index of 1.728.", "Born charges in e, as means over directions: Mg +1.97, O −1.97.", "Static permittivity, with the ions free and the cell held: 9.35. The ions' part comes from the vibration at 413 cm⁻¹, whose kinetic energy is 60% O and 40% Mg.", "Optical vibrations at Γ, without the longitudinal shift, in cm⁻¹: 413* (×3). Those marked * are infrared-active. With the field that a long polar wave brings, the highest frequency in any direction is 730 cm⁻¹."]}, "run_times": {"this_calculation": ["Our DFT code, r²SCAN+D3 DFPT Γ-point phonons, permittivity and Born charges with their ground state (2 atoms, 8×8×8 k-mesh, 8×8×8 k-mesh for the field's response in a reduced basis): 24 s on 4 vCPUs (Intel Xeon)."]}}